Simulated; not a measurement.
{"formula": "YCuW2O8", "space_group": "P-1", "property": "electronic permittivity and Born charges", "method": {"name": "HSE06 perturbation theory, with the ions held, on the structure from r²SCAN", "program": "dft", "known_error": "In our tests of HSE06 on 19 crystals without moments, the electronic permittivity was typically 2% from the measured one, and at worst 35% too low."}, "notes": ["The indices and the reflectance, at normal incidence, hold well below the gap and above the vibrations, and the polarisability is by Clausius and Mossotti's relation. A single permittivity is a mean over directions, and the single index and the reflectance follow from the mean electronic permittivity. The principal indices are listed lowest first, and the birefringence is their spread.", "Tensors have x along a and y in the plane of a and b, and a Born tensor is that of the atom at its site's listed position, with a row for each direction of the field. An element's sites are numbered in the structure's order.", "The structure's stability wasn't tested in HSE06.", "The values leave out spin–orbit coupling.", "The remaining notes are on the crystal's structure and ground state.", "A real form can lie above another if it is made at high pressure or temperature. DFT can also misrank two forms, as r²SCAN puts rutile above anatase, and hcp Co above bcc.", "r²SCAN binds monovalent Cu in oxides too weakly against divalent Cu and the metal, by about 0.1 eV for each Cu atom in our test against measurement. So it makes Cu₂O unstable against CuO and Cu, though the real one is stable.", "r²SCAN puts Cu's and Ag's filled d levels too high, so such a compound's gap is typically 0.8 to 1.5 eV too narrow, and can close."], "caution": "Some of these results are doubtful; see the notes after them.", "structure": {"cell": {"a": 4.999, "b": 6.013, "c": 6.038, "alpha": 109.62, "beta": 91.91, "gamma": 113.13}, "sites": [["Y", "1a", 0, 0, 0], ["Cu", "1f", 0.5, 0, 0.5], ["W", "2i", 0.2439, 0.4799, 0.6714], ["O", "2i", 0.007, 0.255, 0.7868], ["O", "2i", 0.0323, 0.6935, 0.6685], ["O", "2i", 0.457, 0.2958, 0.5242], ["O", "2i", 0.4906, 0.2662, 0.0717]], "relaxed_in": "r²SCAN", "starting_structure": "a calculated one from the Materials Project"}, "values": {"electronic_permittivity": 4.36, "refractive_index": 2.09, "principal_refractive_indices": [1.968, 2.126, 2.166], "birefringence": 0.198, "reflectance_below_the_gap": 0.124, "electronic_polarisability_Å3_per_formula_unit": 19.5, "electronic_permittivity_tensor": [[4.65, -0.07, -0.01], [-0.07, 4.45, 0.25], [-0.01, 0.25, 3.98]], "born_charges_e": [{"site": "Y", "mean": 4.75, "tensor": [[3.94, 0.69, -0.75], [0.3, 5.5, 0.23], [0.7, 0.61, 4.8]]}, {"site": "Cu", "mean": 0.88, "tensor": [[0.92, 0.35, 0.21], [0.22, 1.03, 0.19], [0.14, -0.01, 0.68]]}, {"site": "W", "mean": 5.82, "tensor": [[6.7, 0.24, 0.13], [-0.08, 5.32, 0.2], [-0.19, -0.09, 5.44]]}, {"site": "O1", "mean": -2.09, "tensor": [[-1.41, -0.96, 0.31], [-0.57, -3.29, 1.11], [0.15, 1.29, -1.57]]}, {"site": "O2", "mean": -2.48, "tensor": [[-3.08, 1.08, -0.5], [1.09, -1.85, -0.37], [-0.19, -0.28, -2.51]]}, {"site": "O3", "mean": -1.92, "tensor": [[-2.75, 0.07, 1.12], [0.23, -1.56, -0.05], [0.94, 0.11, -1.44]]}, {"site": "O4", "mean": -2.15, "tensor": [[-1.9, -0.95, -0.79], [-0.93, -1.88, -1.1], [-1.13, -1.33, -2.66]]}]}, "ground_state": {"method": "r²SCAN", "program": "dft", "energy_above_hull_meV_per_atom": 21, "magnetic_order": "none"}, "notes_on_the_results": {"notes": ["Where the gap without exact exchange is narrow or closed, as it is here, HSE06's electronic permittivity can be far off.", "The remaining notes are on the crystal's structure and ground state.", "Another structure of this formula, a measured one (COD 2002699) in space group P2/c, lies 6 meV per atom below the crystal."]}, "run_times": {"this_property": ["HSE06 single point (12 atoms, 36 k-points): 13 s on 16 vCPUs (AMD EPYC).", "HSE06 DFPT permittivity and Born charges with their ground state (12 atoms, 36 k-points, 4×4×4 k-mesh for the field's response in a reduced basis, 12-point k-mesh for the exact exchange in that response): 19 min on 16 vCPUs (AMD EPYC).", "Together these used 5.0 vCPU-hours."]}}